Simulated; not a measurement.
{"title": "the first reaction of F₂ near the Si–O back bond of (*O)SiF₃, on amorphous SiO₂ with 4.1 F per nm² (after 2 HF), at site 1", "sort": "an etchant's first reaction at a bond", "process": "chemical etching, by neutral molecules or atoms in a vacuum, with no ions, light or solvent", "equation": "the surface + F₂(g) → F (on a further H99) + F (on a further O78), with the surface's O77–H99 and O78–H97 parted, which frees HF, with the surface's O77–H97 formed", "notation": "A star marks an atom that is bound to the rest of the solid, a dot a dangling bond, and (g) one molecule or atom in the gas.", "surface": "amorphous SiO₂ with 4.1 F per nm². The surface had already been through (*O)₃SiF + HF(g) → (*O)₂SiF₂ + *OH. Then came (*O)₂SiF₂ + HF(g) → (*O)SiF₃ + *OH. Each earlier step gave the lowest such product that a search found, whatever its barrier. The values are those of this slab's site 1 alone, and a glass's other sites can differ widely, even with the same formula.", "molecules": ["F₂, fluorine"], "method": {"slab": "The slab was cut from a glass that the learned potential PET-MAD-S 1.6 quenched from the melt, and that r²SCAN+rVV10 relaxed to zero stress. Its lower part is held, and the cut bonds there are capped with H or OH. That potential chose which silanols to condense, and annealed the top, and r²SCAN+rVV10 then chose among several forms. F took the place of every silanol's OH, and one Si bears two. For this record DFT relaxed all but the 34 held atoms of the slab's 99 (Si₂₉H₈O₅₄F₈), in a periodic cell of 12.05 by 12.04 Å at 91° (1.45 nm²) that is 25 Å high. The cell's sides and the held atoms' places were set beforehand, with our DFT code, another plane-wave PAW code.", "dft": "Plane-wave PAW DFT in VASP 6.6.1, with a cutoff of 500 eV, the Γ point alone, Gaussian smearing of 0.01 eV and a dipole correction. Each gas is one molecule in a box, at the same cutoff. The PAW datasets are VASP's F_GW_new, H_GW, O_GW_new and Si, whose projectors are applied in real space on slabs. Structures were converged on r²SCAN+rVV10's own forces, to 0.03 eV/Å unless a doubt says otherwise, by our optimiser, in which a learned potential only chooses the next point. Each energy is then a single point from a fresh start, with its total moment held at a whole number. Where a closed shell on a slab had orbitals that polarise easily, or a narrow gap, a start with opposed moments was tried too, and a triplet if that won, if the gap was narrow or, in r²SCAN+rVV10, if one atom had filled and empty levels close together. A molecule with a small gap was tried at other total moments. Other methods began from r²SCAN+rVV10's moments, and on a slab kept an open shell's total. The lowest state is given, and that search can miss a lower one. The values in HSE06-D3(BJ), rev-vdW-DF2 and RPBE are such single points on r²SCAN+rVV10's structures, and not those methods' own minima or saddles. RPBE has no dispersion term, so can put a state that dispersion binds, as it does a large adsorbed molecule, far too high. Short launches in RPBE start each run, seed its spins, and print the charges of r²SCAN+rVV10's orbitals, which they then hold still. Their energies and forces, of which VASP can warn, aren't used. HSE06's exact exchange is on VASP's coarser grid (PRECFOCK = Fast), which by an estimate puts about 1% of such cases off by 0.02 to 0.05 eV, or over 10% of a small value.", "search": "Paths were searched with the potential PET-MAD (PET-MAD-S 1.6, learned from r²SCAN without spin), with D3(BJ) added. From 3 choices of reacting atoms it relaxed 116 poses with the bonds half made, tried to climb from 17 of them to saddles, and drove the bonds from 10 other starts, and found 19 paths, repeats included. The choices were of these sorts: end on; side on. 2 of the lowest paths were then tried in DFT. Each saddle has a negative curvature in DFT, and was followed down on both sides. A lower path, or another reaction altogether, may exist. Any barrier between the gas and the path's start wasn't searched for in DFT. Beside those counts, a second search from 39 new starts, with another learned potential, offered DFT no further path. Paths that begin after some other reaction were refused. ", "zero_point_terms": "They are harmonic, from the vibrations of 8 atoms at and around the reacting bonds, with all the others held. DFT's are from central differences of 0.03 Å, which soften the turning of an X–H, so that a free H₂'s or HF's reads up to about 200i cm⁻¹. "}, "known_errors": ["Where 17 saddles from the same search were set against experiments, mostly for small molecules on silicon and metals, r²SCAN+rVV10's energy from the gas was off by 0.38 eV on average (70% of their mean size), and too low in 16. Against seven measured activation energies of eliminations from silanes, halodisilanes and germanes in the gas, r²SCAN+rVV10 with zero-point terms was off by 0.18 eV on average (8%), and missed our mark on the changes between like reactions (0.28 eV off, or about 100% of their mean size). On those molecules ωB97M-V (7%) and CCSD(T) (5%) met our marks. The highest step of one atom's removal didn't predict the measured activation energies of eight whole etches of Si and SiO₂, and missed our mark. Three of those, all by halogens or their atoms, had a stage for which no path to a stable product was found, and the other five were off by 0.8 eV on average (about 80%). These checks, and any counts of repeated searches, are from calculations in our DFT code, another code. The quickest 26 of 28 steps that were searched afresh in both codes had the same sort of outcome, though in one a search found only a part of the path. Their r²SCAN+rVV10 barriers and other energies differed by a mean 0.018 eV (under 2%), and by at most 0.05 eV but for two reaction energies (0.13 and 0.28 eV), whose searches probably found different products. The other 2 weren't compared.", "In a random 44 steps with a whole barrier, a harder search from another seed moved that by a mean 0.04 eV (3%), and lowered no highest saddle by over 0.05 eV, but in two it found only a barrier 0.3 or 0.5 eV (5 or 48%) higher. Of eight with a partial or stray path, it lowered one by 1.05 eV (75% of those barriers' mean). Of 11 with no barrier, it gave a saddle in one. ", "Energies are electronic ones, extrapolated to no smearing, with no zero-point, thermal or entropy terms and no spin–orbit coupling. They hold for this slab and coverage, and the slab's size wasn't varied for this case.", "A surface that earlier steps prepared may not be in its lowest form. ", "Only this bond was searched, so the etchant may react more easily at another. "], "reacting_bonds": {"mechanism_searched": "A search for the cleavage of just this bond found no path from the whole etchant and surface. So this one asked only for one F–F bond's parting beside it, and the equation tells what followed.", "bonds_to_break": ["F100–F101"], "other_pairs_that_may_bond_or_part": ["O77–H97", "O77–H99", "O78–H97", "O78–F101", "H99–F100"]}, "outcome": "One saddle was found on the path. ", "values": [{"quantity": "barrier", "definition": "The energy of the saddle less that of the adsorbed complex. The path itself starts 0.15 eV above the latter, and no barrier between those two was calculated.", "eV": {"r²SCAN+rVV10": 0.85, "HSE06-D3(BJ)": 1.36, "rev-vdW-DF2": 0.8, "RPBE": 1.13}, "agreement": "The slab's 3 methods with dispersion span 0.56 eV, or 66% of r²SCAN+rVV10's value.", "zero_point_term_to_add_eV": {"r²SCAN+rVV10": -0.18}}, {"quantity": "saddle's energy from the gas", "definition": "The energy of the saddle less that of the reactants apart. It's negative where the saddle lies below the gas's level.", "eV": {"r²SCAN+rVV10": 0.64, "HSE06-D3(BJ)": 1.25, "rev-vdW-DF2": 0.65, "RPBE": 1.21}, "agreement": "The slab's 3 methods with dispersion agree on the sign, and span 0.61 eV, or 95% of r²SCAN+rVV10's value. RPBE, without dispersion, has the same sign as r²SCAN+rVV10.", "zero_point_term_to_add_eV": {"r²SCAN+rVV10": -0.16}}, {"quantity": "reverse barrier", "definition": "The energy of the saddle less that of the path's end.", "eV": {"r²SCAN+rVV10": 1.77, "HSE06-D3(BJ)": 2.23, "rev-vdW-DF2": 1.7, "RPBE": 1.82}, "agreement": "The slab's 3 methods with dispersion span 0.53 eV, or 30% of r²SCAN+rVV10's value.", "zero_point_term_to_add_eV": {"r²SCAN+rVV10": -0.19}}, {"quantity": "largest rise", "definition": "Each method's own largest rise from one state to a later one, between the reactants and the products, among the states that it calculated. In r²SCAN+rVV10 it's from the adsorbed complex to the saddle.", "eV": {"r²SCAN+rVV10": 0.85, "HSE06-D3(BJ)": 1.36, "rev-vdW-DF2": 0.8, "RPBE": 1.21}, "agreement": "The slab's 3 methods with dispersion span 0.56 eV, or 66% of r²SCAN+rVV10's value.", "zero_point_term_to_add_eV": {"r²SCAN+rVV10": -0.18}}, {"quantity": "adsorption energy", "definition": "The energy of the adsorbed complex less that of the reactants apart. It's negative where the gas binds, before it reacts. Only places near the reacting sites were searched.", "eV": {"r²SCAN+rVV10": -0.21, "HSE06-D3(BJ)": -0.1, "rev-vdW-DF2": -0.16, "RPBE": 0.08}, "agreement": "The slab's 3 methods with dispersion agree on the sign, and span 0.11 eV, or 52% of r²SCAN+rVV10's value. RPBE, without dispersion, has the opposite sign to r²SCAN+rVV10.", "zero_point_term_to_add_eV": {"r²SCAN+rVV10": 0.02}}, {"quantity": "reaction energy", "definition": "The energy of the path's end less that of the reactants apart. It's negative where the step releases energy. The product is the minimum in which this path ends, and may not be the lowest.", "eV": {"r²SCAN+rVV10": -1.13, "HSE06-D3(BJ)": -0.98, "rev-vdW-DF2": -1.05, "RPBE": -0.61}, "agreement": "The slab's 3 methods with dispersion agree on the sign, and span 0.15 eV, or 13% of r²SCAN+rVV10's value. RPBE, without dispersion, has the same sign as r²SCAN+rVV10.", "zero_point_term_to_add_eV": {"r²SCAN+rVV10": 0.03}}], "rate_constants": {"about": "log₁₀ of rates in s⁻¹ over one saddle at one site, by harmonic transition-state theory. Each takes its method's energies, and r²SCAN+rVV10's quantum vibrations of the atoms that the zero-point terms cover, with those under 50 cm⁻¹ raised to that. The spread is that of the methods with dispersion. It isn't the whole error, since tunnelling, other paths, anharmonic motion and the other atoms' entropy are left out. None is given where a barrier is too low for the theory, or from a molecule that the method binds by under 3kT. They haven't been checked against measurements, and aren't rates of growth or etching.", "tables": [{"of": "From the gas over the saddle. It's for a free site and an ideal gas at 1 Torr, and holds while adsorbed molecules mostly desorb again. None is given where they would mostly fill the site.", "rates": [{"celsius": 25, "log10_per_second": {"r²SCAN+rVV10": -6.0, "HSE06-D3(BJ)": -16.4, "rev-vdW-DF2": -6.1, "RPBE": -15.6}, "spread_in_decades": 10.4}, {"celsius": 250, "log10_per_second": {"r²SCAN+rVV10": -2.4, "HSE06-D3(BJ)": -8.3, "rev-vdW-DF2": -2.5, "RPBE": -7.9}, "spread_in_decades": 5.9}, {"celsius": 600, "log10_per_second": {"r²SCAN+rVV10": -0.3, "HSE06-D3(BJ)": -3.9, "rev-vdW-DF2": -0.4, "RPBE": -3.6}, "spread_in_decades": 3.6}]}, {"of": "From the adsorbed complex over the saddle. The molecule can desorb instead, so this doesn't rank gases by how readily they react.", "rates": [{"celsius": 25, "log10_per_second": {"r²SCAN+rVV10": 0.1, "HSE06-D3(BJ)": -8.5, "rev-vdW-DF2": 0.8, "RPBE": null}, "spread_in_decades": 9.3}, {"celsius": 250, "log10_per_second": {"r²SCAN+rVV10": 4.9, "HSE06-D3(BJ)": null, "rev-vdW-DF2": 5.3, "RPBE": null}}]}, {"of": "Backwards from the path's end over the saddle.", "rates": [{"celsius": 25, "log10_per_second": {"r²SCAN+rVV10": -14.1, "HSE06-D3(BJ)": -21.9, "rev-vdW-DF2": -12.9, "RPBE": -15.0}, "spread_in_decades": 9.0}, {"celsius": 250, "log10_per_second": {"r²SCAN+rVV10": -2.6, "HSE06-D3(BJ)": -7.0, "rev-vdW-DF2": -1.9, "RPBE": -3.1}, "spread_in_decades": 5.1}, {"celsius": 600, "log10_per_second": {"r²SCAN+rVV10": 3.6, "HSE06-D3(BJ)": 0.9, "rev-vdW-DF2": 4.0, "RPBE": 3.3}, "spread_in_decades": 3.1}]}]}, "states": {"about": "All of these are r²SCAN+rVV10's, unless a key names another method. An atom's number is its place in the cell, and a bonded neighbour is any atom within about 1.3 times the sum of the covalent radii, which at a saddle can be a mere contact. Energies count from the surface before the step, with any arriving gas far away. An imaginary wavenumber is from DFT's curvature along a direction that the optimiser's model gave, so its size is roughly a lower limit. Stiff vibrations are the harmonic ones above 1300 cm⁻¹, of the atoms around the reacting bonds alone. An atom's moment is that within its Voronoi cell. A slab's gap and edges are those of the whole thin slab at its k-points, surface states and underside included, so they aren't the material's own. Where a molecule has no bound empty level, its LUMO is a state of its box. The dipole is the whole cell's, and is positive where its positive end is on top. Bader's charges are from VASP's smooth valence density, in basins that critic2 found, and in tests lay up to 0.23 e from those of our DFT code (about 6% of Si's, and 10% of H's). ", "in_order": [{"state": "the surface before the step", "is": "a minimum", "lengths_Å": {"O77–H97": 2.92, "O77–H99": 0.98, "O78–H97": 0.96}, "stiff_vibrations_per_cm": [3562, 3786], "bonded_neighbours_Å": {"O77": "H99 0.98, Si69 1.60", "O78": "H97 0.96, Si71 1.62", "H97": "O78 0.96", "H99": "O77 0.98"}, "bader_charges_e": {"O77": -1.49, "O78": -1.48, "H97": 0.7, "H99": 0.7}, "gap_eV": {"r²SCAN+rVV10": 6.56, "HSE06-D3(BJ)": 7.71}, "band_edges_from_the_vacuum_eV": {"r²SCAN+rVV10": {"highest_filled": -8.7, "lowest_empty": -2.14}, "HSE06-D3(BJ)": {"highest_filled": -9.67, "lowest_empty": -1.96}}, "dipole_e_Å": -0.75}, {"state": "the arriving gas", "is": "a molecule of F₂", "lengths_Å": {"F100–F101": 1.4}, "bonded_neighbours_Å": {"F100": "F101 1.40", "F101": "F100 1.40"}, "bader_charges_e": {"F100": 0.0, "F101": 0.0}, "homo_lumo_gap_eV": {"r²SCAN+rVV10": 4.66, "HSE06-D3(BJ)": 7.13}}, {"state": "the adsorbed complex", "is": "a minimum off the path, the lowest that was found with the gas whole, which may lie at another site", "energy_eV": -0.21, "lengths_Å": {"F100–F101": 1.4, "F101–F91": 2.64, "F100–Si74": 3.26}, "stiff_vibrations_per_cm": [3577, 3783], "bonded_neighbours_Å": {"Si74": "F98 1.56, F96 1.57, F94 1.57, O63 1.60", "F91": "Si71 1.58", "F100": "F101 1.40", "F101": "F100 1.40"}, "bader_charges_e": {"Si74": 3.29, "F91": -0.84, "F100": -0.01, "F101": 0.0, "sum over the atoms from the gas": -0.01}, "gap_eV": {"r²SCAN+rVV10": 3.3, "HSE06-D3(BJ)": 5.36}, "dipole_e_Å": -0.74}, {"state": "the path's start", "is": "a minimum", "energy_eV": -0.06, "lengths_Å": {"F100–F101": 1.42, "O77–H97": 1.78, "O77–H99": 0.96, "O78–H97": 0.97, "O78–F101": 2.39, "H99–F100": 3.68}, "stiff_vibrations_per_cm": [3546, 3778], "bonded_neighbours_Å": {"O77": "H99 0.96, Si69 1.62", "O78": "H97 0.97, Si71 1.60", "H97": "O78 0.97", "H99": "O77 0.96", "F100": "F101 1.42", "F101": "F100 1.42"}, "bader_charges_e": {"O77": -1.47, "O78": -1.45, "H97": 0.7, "H99": 0.69, "F100": -0.04, "F101": -0.02, "sum over the atoms from the gas": -0.06}, "gap_eV": {"r²SCAN+rVV10": 3.55, "HSE06-D3(BJ)": 5.38}, "dipole_e_Å": -0.84}, {"state": "the saddle", "is": "a saddle", "energy_eV": 0.64, "lengths_Å": {"F100–F101": 1.92, "O77–H97": 1.17, "O77–H99": 1.07, "O78–H97": 1.23, "O78–F101": 1.89, "H99–F100": 1.34}, "imaginary_wavenumber_per_cm": 733, "stiff_vibrations_per_cm": [1597, 2090], "bonded_neighbours_Å": {"O77": "H99 1.07, H97 1.17, Si69 1.63", "O78": "H97 1.23, Si71 1.65", "H97": "O77 1.17, O78 1.23", "H99": "O77 1.07", "F100": "none", "F101": "none"}, "bader_charges_e": {"O77": -1.49, "O78": -0.97, "H97": 0.69, "H99": 0.73, "F100": -0.41, "F101": -0.2, "sum over the atoms from the gas": -0.6}, "moments_muB": {"cell": 0.0, "O78": -0.54, "F100": 0.46}, "gap_eV": {"r²SCAN+rVV10": 1.95, "HSE06-D3(BJ)": 3.72}, "dipole_e_Å": -1.05}, {"state": "the path's end", "is": "a minimum", "energy_eV": -1.13, "lengths_Å": {"F100–F101": 3.27, "O77–H97": 0.98, "O77–H99": 1.6, "O78–H97": 1.74, "O78–F101": 1.45, "H99–F100": 0.95}, "stiff_vibrations_per_cm": [3346, 3464], "bonded_neighbours_Å": {"O77": "H97 0.98, Si69 1.62", "O78": "F101 1.45, Si71 1.68", "H97": "O77 0.98", "H99": "F100 0.95", "F100": "H99 0.95", "F101": "O78 1.45"}, "bader_charges_e": {"O77": -1.48, "O78": -0.65, "H97": 0.7, "H99": 0.79, "F100": -0.82, "F101": -0.16, "sum over the atoms from the gas": -0.97}, "gap_eV": {"r²SCAN+rVV10": 4.35, "HSE06-D3(BJ)": 6.22}, "dipole_e_Å": -0.95}]}, "structures": {"about": "Positions in Å of the reacting groups and the atoms that hold them, with the vacuum along +z. The minima and saddles are r²SCAN+rVV10's. The slab is periodic in its plane, so two bonded atoms may be printed a cell apart.", "the path's start": "Si69 6.28 -0.96 14.38; Si71 10.69 0.32 14.57; O77 6.93 0.39 15.01; O78 9.58 0.30 15.73; H97 8.64 0.32 15.49; H99 6.42 0.93 15.64; F100 8.40 3.58 17.26; F101 8.90 2.36 16.71", "the saddle": "Si69 6.35 -1.16 14.38; Si71 10.72 0.27 14.52; O77 7.20 0.00 15.13; O78 9.54 0.03 15.65; H97 8.35 -0.09 15.35; H99 6.97 1.01 15.40; F100 7.00 2.29 15.81; F101 8.84 1.75 15.95", "the path's end": "Si69 6.34 -1.08 14.39; Si71 10.86 0.32 14.47; O77 7.08 0.17 15.09; O78 9.72 0.13 15.70; H97 8.03 0.05 15.33; H99 6.73 1.64 15.61; F100 6.59 2.56 15.83; F101 9.65 1.46 16.26"}, "notes_on_the_results": {"doubts": ["This is one patch of 1.5 nm² of one glass, whose sites differ from each other and from other patches'. It has strained small rings, and hollows about 5 Å deep. Its highest filled level lies at its back."]}, "run_times": ["search for the lowest product with the learned potential PET-MAD and D3(BJ), 3 runs (97 to 101 atoms): 254 to 794 s each on 16 vCPUs (AMD EPYC).", "relaxations with the learned potential PET-MAD and D3(BJ) (99 atoms): 539 s on 8 vCPUs (AMD EPYC).", "search for the step's paths with the learned potential PET-MAD and D3(BJ), 2 runs (101 atoms): 2,032 to 5,575 s each on 16 vCPUs (Intel Xeon).", "starts for a second search with the learned potential PET-MAD and D3(BJ), 2 runs (101 atoms): 263 to 477 s each on 8 vCPUs (Intel Xeon).", "searches for saddles and their ends with a learned potential, and not DFT, 2 runs (101 atoms): 96 to 145 s each on one shared H100.", "single points on a second search's paths with the learned potential PET-MAD and D3(BJ) (101 atoms): 171 s on 4 vCPUs (Intel Xeon).", "first guesses at the step's saddles with the learned potential PET-MAD and D3(BJ) (101 atoms): 360 s on 16 vCPUs (Intel Xeon).", "relaxations with a learned potential, and not DFT (96 atoms): 19 s on one shared H100.", "checks of the proposed structures with the learned potential PET-MAD and D3(BJ) (101 atoms): 50 s on 8 vCPUs (Intel Xeon).", "single points of a molecule or a capped cluster in HSE06-D3(BJ), ωB97M-V, r²SCAN+rVV10, in a triple-zeta basis, in PySCF, 5 runs (2 to 17 atoms): 13 to 412 s each on 8 vCPUs (AMD EPYC, Intel Xeon).", "CCSD(T) of a molecule or a capped cluster in a triple-zeta basis, with MP2 in a quadruple-zeta one, in PySCF, 4 runs (15 to 17 atoms): 489 to 1,767 s each on 16 vCPUs (AMD EPYC).", "CCSD(T) of a molecule or a capped cluster in a triple-zeta basis, with MP2 in a quadruple-zeta one, in PySCF (2 atoms): 7 s on 8 vCPUs (AMD EPYC).", "search for open lines to the bond with the learned potential PET-MAD and D3(BJ) (101 atoms): 867 s on 16 vCPUs (AMD EPYC)."]}